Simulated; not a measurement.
{"formula": "V2Co3Zn2", "space_group": "R-3m", "property": "magnetic ground state among collinear orders", "method": {"name": "r²SCAN", "program": "dft", "known_error": "On metals of V to Ni other than oxides and halides in our tests, it told rightly whether a magnet has a net moment or is an antiferromagnet in 82 of 96, made strong magnets' net moments 14% too large on average, and gave moments to 13 of 22 that have no magnetic order. Its competing phases and elements may have used any of our builds. Put on one zero, their energies agreed within 0.13 meV per atom in nine of ten, but about one magnetic run in fifty ended in another state."}, "notes": ["The moments are spins alone, and a site's is that within a sphere whose radius is about 0.4 of its atom's shortest bond.", "A label such as Co1 counts that element's sites, in the structure's order.", "r²SCAN puts the magnetic metals Cr, Fe and Co too low in energy beside many of their compounds, so one that has been made can seem unstable, most of all where that element is among its competing phases.", "Plain r²SCAN's moments in the antiferromagnetic metals that we tested were about right where the measured ones are large, but 1 to 2 μB too high where those are about 2 μB or less. Plain r²SCAN also gives moments, small or large, to many metals that have no magnetic order."], "caution": "Some of these results are doubtful; see the notes after them.", "values": {"magnetic_order": "antiferromagnetic", "kind_of_order_is_decided_in_this_method": true, "net_moment_μB_per_formula_unit": 0.0, "site_moments_μB": {"V": [0.04, -0.04], "Co1": [1.43, -1.43]}, "list_of_orders": [{"order": "the ground state's order (spins opposed in none of the Co1–Co1 pairs at 4.02 Å, all at 6.69 Å and none at 6.95 Å)", "energy_meV_per_magnetic_atom": -13.3}, {"order": "parallel spins", "energy_meV_per_magnetic_atom": 0}, {"order": "spins opposed in 2/3 of the Co1–Co1 pairs at 4.02 Å, 1/3 at 6.69 Å and 2/3 at 6.95 Å", "energy_meV_per_magnetic_atom": 3.7}, {"order": "spins opposed in 2/3 of the Co1–Co1 pairs at 4.02 Å, 2/3 at 6.69 Å and 2/3 at 6.95 Å", "energy_meV_per_magnetic_atom": 16.8}]}, "structure": {"cell": {"a": 4.015, "c": 18.821}, "sites": [["V", "6c", 0, 0, 0.385], ["Co", "3a", 0, 0, 0], ["Co", "6c", 0, 0, 0.2636], ["Zn", "6c", 0, 0, 0.1325]], "relaxed_in": "r²SCAN", "starting_structure": "a calculated one from the Alexandria database"}, "ground_state": {"method": "r²SCAN", "program": "dft", "energy_above_hull_meV_per_atom": 106}, "notes_on_the_results": {"notes": ["By their coarse meshes of k-points, the list's energies can be several meV off.", "Spins are parallel out to 4.02 Å, and opposed in all of the Co1–Co1 pairs at 6.69 Å and in none at 6.95 Å. The spins form alternating (001) layers, 6.3 Å apart.", "This is the lowest state found from seven collinear starts. The list's distances and energies, per magnetic atom, are from rougher runs with fewer k-points, on the structure relaxed from parallel spins. With the full k-points, and relaxed only where that promised a gain, this state lies 14.5 meV per magnetic atom below parallel spins. Relaxing this order promised next to no gain, so its structure is the one to which the parallel start relaxed. The list leaves out further states, from +18.3 up. The atoms that count as magnetic here are 1/3 of the Co."]}}